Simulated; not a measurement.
{"formula": "Ba3YSb2O9", "space_group": "P-3m1", "property": "orbital make-up of the electronic states", "method": {"name": "r²SCAN, with Löwdin's projections of the states", "program": "our DFT code", "known_error": "In our tests on 61 crystals, our DFT code and VASP agreed within 0.05 eV on a centre and 1 point on a share nine times in ten, but another choice of orbitals often changes a share by 10 to 60% of itself, and typically moves a centre by 0.1 eV, or by 0.3 for an early metal's d and 0.7 for a metal's p."}, "notes": ["Our DFT code projects the states on free atoms' orbitals, made orthogonal by Löwdin's method, and our own script averages over energy, so counts and shares are approximate.", "A shell's centre is the mean energy of the middle 80% of its filled states, over all its element's atoms, and its marks are the means around their 10% and 90% points. Its count includes its share of the bonds, so a formally empty shell has one too.", "What a shell has below the lowest energy that is counted, as in the 2s bands of N, O and F, is left out, so its count can be short.", "Energies are from the Fermi level, and states are counted down to −12 eV, or −17 for Ba 5p and Sb 5s. A shell may have gaps between its marks, so its centre is a mean and needn't be a level. Weight in a distant band can pull a mark far out, and the centre too.", "Densities of states are of both spins, and are converged to about 5%, except beside narrow peaks and in dips. Those at the Fermi level are averaged over about 0.1 eV, so beside a steep edge they take in its tail.", "The rest of the states lies in shells that aren't named, such as most elements' outer s, or in no orbital, as between the atoms. Most metals' empty p shells aren't projected on, so their neighbours' counts and shares take in part of that weight.", "The empty d shell of Ba is projected on for the shares, and not for the counts.", "The d shells of Ba and Y are wide enough to take in part of the neighbours' states, so their weight in the filled states and at the Fermi level can be too high.", "These states are calculated without spin–orbit coupling, which would split Ba 5p and Sb 5p."], "caution": "The crystal's structure or ground state is in some doubt; see the notes after the results.", "structure": {"cell": {"a": 5.985, "c": 7.308}, "sites": [["Ba", "1a", 0, 0, 0], ["Ba", "2d", "1/3", "2/3", 0.3282], ["Y", "1b", 0, 0, 0.5], ["Sb", "2d", "1/3", "2/3", 0.8324], ["O", "3e", 0.5, 0, 0], ["O", "6i", 0.1748, 0.8252, 0.6765]], "relaxed_in": "r²SCAN", "starting_structure": "a calculated one from the Alexandria database"}, "values": {"filled_shells": {"Ba 5p": {"electrons_per_atom": 5.9, "centre_eV": -13.83, "lower_mark_eV": -14.0, "upper_mark_eV": -13.3}, "Y 4d": {"electrons_per_atom": 1.3, "centre_eV": -5.45, "lower_mark_eV": -7.6, "upper_mark_eV": -4.3}, "Sb 5s": {"electrons_per_atom": 0.9, "centre_eV": -9.27, "lower_mark_eV": -11.7, "upper_mark_eV": -0.6}, "Sb 5p": {"electrons_per_atom": 1.2, "centre_eV": -7.1, "lower_mark_eV": -8.3, "upper_mark_eV": -4.6}, "O 2p": {"electrons_per_atom": 5.1, "centre_eV": -4.86, "lower_mark_eV": -7.5, "upper_mark_eV": -3.7}}, "states_at_the_fermi_level_per_eV_per_atom": 0.095, "mean_states_per_eV_per_atom_in_ranges_from_the_fermi_level": {"−1.5 to 0 eV": 0.044, "−0.3 to 0 eV": 0.075, "0 to 0.3 eV": 0.1, "0 to 1.5 eV": 0.056}, "shares_at_the_fermi_level_percent": {"O 2p": 38, "Sb 5s": 36, "Sb 5p": 9, "Y 4d": 5, "the rest": 13}, "states_at_the_fermi_level_per_eV_per_atom_of_its_element": {"Ba 5d": 0.002, "Y 4d": 0.071, "Sb 5s": 0.25, "Sb 5p": 0.062, "O 2p": 0.059}}, "ground_state": {"method": "r²SCAN", "program": "our DFT code", "energy_above_hull_meV_per_atom": 62, "magnetic_order": "none"}, "notes_on_the_results": {"notes": ["Within 1.5 eV of the Fermi level the density of states, per eV and atom and averaged over about 0.1 eV, is highest (0.11) at +0.10 eV. It stays above half of that from −0.47 to +0.62 eV. Within 1.5 eV of the Fermi level it is lowest (0.007) at +1.05 eV.", "The remaining notes are on the crystal's structure and ground state.", "The ground state's Fermi level lies about 1.7 eV above a gap of about 1.5 eV, with 1 electron between them for every 15 atoms.", "By the formula's charges, its Sb has a partly filled s shell, so in the real crystal those ions may split into two valences and open a gap. In our tests BaBiO₃, SrBiO₃ and BiO₂ were metals with one Bi site, but had gaps in lower forms with two."]}, "run_times": {"this_property": ["Our DFT code, r²SCAN single point with density of states, 2 runs (15 atoms, 245 k-points, 1,521-point k-mesh for the density of states): 21 to 24 s each on 16 vCPUs (AMD EPYC).", "Of these, the runs added for the analysis of the shells (methods run: r²SCAN) used 5.6 vCPU-minutes.", "Of these, the runs added for the analysis of the Fermi level (methods run: r²SCAN) used 6.4 vCPU-minutes.", "A calculation may also rest on runs that weren't added for it."]}}